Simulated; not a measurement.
{"material": "amorphous SiO₂/largely crystalline HfO₂ with an oxide layer of 75% Ti and 25% In", "family": "dipole layers between amorphous silica and largely crystalline hafnia", "design": {"dopant": "In", "codopant": "Ti", "share": 75}, "added_cations_1e14_per_cm2": {"In": 1.81, "Ti": 5.44}, "method": "Learned potentials made this structure. NEP89 quenched the two films, and PET-MAD relaxed them, and then, with every mass set to 25 u, melted the middle of the stack at 5000 K, held it at 3200 K for 4.5 ps, cooled it to 1400 K in 9 ps and then to 100 K, and relaxed it. r²SCAN at 500 eV (PAW, Γ point, dipole correction) then relaxed it for up to 12 steps, towards 0.12 eV/Å. Atoms tagged 0 stayed where the potentials put them, and those tagged 2 moved as one body. The undoped stacks' and crystalline oxides' values were calculated beforehand in the DFT code, with the same PAW files. A threshold shift is the vacuum step of a blank, which is the same stack with a layer of HfO₂, less this stack's.", "check_against_measurements": "This method missed its check: for six elements, differences between mean shifts were 0.32 V off, where 0.25 was allowed and predicting no change gives 0.44. That supports a large change's direction, and not its size. The other quantities are unchecked. No measured shift was compared for In. Measured with Ti alone, in other stacks: about +0.25 V for 1 nm of its oxide (Maeng et al., Applied Physics Letters 96, 082905, 2010).", "limits": "There is no silicon channel, gate metal or fixed charge, and the layer was put at the interface by hand. The potentials have no explicit long-range electrostatics. PET-MAD's energies favour large dipoles more than r²SCAN's do, so it probably exaggerates differences between layers. The slab's free faces can set its gap. The melt's height is fixed by an assumed volume for each oxide, which the added thickness mostly repeats.", "note": "This is one small glass. Its step scatters from glass to glass by 0.6 to 1.2 V, depending on the layer, so only the mean of many is a prediction. A state's shares are as the DFT code divides it among the atoms, and another division would give other shares.", "zero_of_the_shifts": "The blank only adds HfO₂ to HfO₂, which should shift nothing, yet its vacuum step lies 0.26 ± 0.05 V from that of the stack with no layer, for an unknown cause. So the zero of these shifts is unsure by about that much, and those from the blank were mostly more negative than the measured ones. This layer's mean shift is negative from the blank and positive from the stack with no layer, so the calculation doesn't show which way it moves a threshold.", "threshold_shift_of_all_cells_V": {"mean": -0.133, "standard_error": 0.06, "cells": 127, "mean_from_the_stack_with_no_layer": 0.128}, "r2SCAN": {"vacuum_step_hafnia_less_silica_eV": -1.574, "slab_gap_eV": 2.903, "highest_filled_state_shares": {"O": 0.95, "Si": 0.0, "Hf": 0.03, "Ti": 0.0, "In": 0.01}, "lowest_empty_state_shares": {"O": 0.19, "Si": 0.01, "Hf": 0.02, "Ti": 0.78, "In": 0.0}, "threshold_shift_V": -0.128, "largest_force_left_eV_per_angstrom": 0.087, "dopants": {"In": {"effective_coordination_number": 4.28, "oxygen_bond_angstrom": 2.104, "share_of_its_oxygens_on_Si": 0.25, "share_of_its_oxygens_on_Hf": 0.75}, "Ti": {"effective_coordination_number": 4.53, "oxygen_bond_angstrom": 1.875, "share_of_its_oxygens_on_Si": 0.26, "share_of_its_oxygens_on_Hf": 0.7}}, "Si_O_Si_bridges": 43, "oxygens_on_one_Si": 10, "O_O_bonds": 0}, "structure_from_the_learned_potentials": {"cell_angstrom": [10.5, 10.5, 29.0], "elements": "O O O O O Si Si Si Si O Si Si O O O O O O O O Si Si O O Si Si O O O O Si O O Si Si O O Si O O Si Si Si Si O Si O O O O O O Si Si O O O Si O O O O O Si O O O O O Si O O Hf O Hf Hf Hf Hf O O O O O O O O O O O Hf O O O O O O O O O O O O O O Hf Hf Hf O O O O O Hf Hf Hf O O O O O Hf Hf Hf Hf Hf Hf O Hf O Hf Hf O O O O O Hf Hf O O Hf O O O O O O O O Ti Ti O Ti Ti In O O O Ti O O In O O O O Ti", "tags": "01101001111001001110010101100011110000111111101110000111000000000011100122111121112121122122212112121221121221212121121212212222112211112122211211111111111111111111111", "positions_angstrom": [[1.5, 6.109, 8.624], [2.387, 0.892, 12.613], [8.403, 9.336, 11.391], [9.453, 1.032, 5.298], [4.497, 3.513, 13.748], [4.208, 8.184, 6.303], [9.647, 2.476, 6.092], [8.654, 7.265, 14.127], [9.768, 8.432, 11.615], [4.154, 10.202, 11.031], [7.876, 4.937, 9.486], [3.072, 6.487, 8.491], [7.533, 4.379, 7.994], [7.473, 8.394, 14.058], [8.498, 3.562, 5.679], [2.8, 2.696, 7.617], [2.368, 1.443, 9.999], [2.687, 7.576, 13.07], [5.244, 7.245, 11.994], [9.347, 2.106, 7.656], [7.524, 4.675, 6.407], [2.481, 6.458, 14.324], [7.769, 8.031, 7.736], [1.911, 5.085, 13.74], [6.704, 9.218, 7.766], [10.489, 6.735, 8.993], [6.624, 5.895, 10.03], [3.265, 4.152, 5.532], [8.193, 6.123, 6.023], [9.105, 8.671, 5.496], [3.295, 1.08, 11.311], [6.707, 3.415, 12.523], [9.197, 0.626, 9.779], [8.226, 3.163, 11.992], [9.963, 10.041, 5.809], [0.976, 9.902, 5.29], [5.645, 8.907, 6.581], [2.952, 1.328, 8.481], [6.594, 0.617, 10.52], [4.424, 2.22, 11.497], [5.166, 6.156, 10.758], [4.319, 7.663, 13.245], [8.134, 0.382, 10.973], [5.112, 3.472, 12.259], [1.78, 6.92, 15.669], [2.338, 2.895, 6.06], [8.461, 1.528, 12.062], [3.894, 6.656, 9.886], [4.704, 4.757, 11.402], [3.351, 7.867, 7.656], [0.69, 3.065, 5.928], [9.98, 10.101, 7.431], [4.397, 5.188, 6.17], [5.281, 10.417, 9.873], [5.846, 9.088, 9.151], [7.906, 5.873, 14.484], [5.934, 4.643, 5.967], [2.359, 10.478, 5.905], [3.961, 5.355, 7.739], [3.424, 9.337, 5.483], [2.252, 0.192, 7.537], [2.692, 1.472, 5.31], [4.458, 0.77, 8.745], [8.807, 7.499, 6.629], [10.143, 7.243, 7.492], [4.354, 6.725, 5.556], [10.438, 7.84, 10.22], [9.322, 5.686, 9.409], [8.11, 3.653, 10.434], [9.003, 0.622, 8.213], [7.481, 0.161, 7.783], [0.267, 9.471, 12.375], [3.908, 4.94, 23.282], [5.058, 3.189, 23.707], [8.158, 8.311, 19.577], [2.857, 0.071, 16.461], [0.22, 7.012, 16.935], [0.136, 10.104, 18.486], [10.308, 3.198, 23.71], [1.506, 3.192, 19.778], [4.202, 6.585, 14.573], [0.532, 3.111, 16.111], [2.616, 3.196, 23.657], [9.388, 3.94, 12.754], [5.379, 4.94, 21.893], [6.844, 1.436, 18.059], [1.643, 6.724, 20.153], [5.378, 8.442, 21.89], [10.305, 10.197, 23.705], [5.644, 10.232, 18.337], [7.863, 10.196, 23.656], [7.905, 8.446, 21.699], [5.379, 1.443, 21.888], [9.59, 1.293, 17.866], [2.613, 10.193, 23.653], [1.506, 8.615, 17.925], [1.498, 5.404, 17.983], [2.657, 1.448, 21.698], [1.725, 0.93, 17.852], [2.656, 8.447, 21.693], [9.728, 7.552, 15.299], [5.055, 10.192, 23.703], [5.053, 6.69, 23.705], [3.983, 3.13, 19.758], [7.565, 4.915, 16.156], [1.244, 10.198, 22.18], [2.878, 1.455, 19.536], [7.906, 4.944, 21.701], [10.304, 6.694, 23.707], [6.995, 4.883, 18.226], [7.862, 6.699, 23.656], [6.704, 6.5, 20.098], [6.497, 3.192, 22.181], [8.164, 1.517, 19.562], [1.247, 3.199, 22.182], [1.428, 10.209, 20.08], [9.15, 6.475, 19.673], [7.908, 1.448, 21.7], [6.73, 10.334, 20.043], [7.865, 3.196, 23.658], [2.8, 5.058, 19.481], [3.906, 8.441, 23.279], [9.156, 8.445, 23.284], [5.506, 3.154, 18.39], [6.493, 6.692, 22.181], [9.159, 4.944, 23.285], [2.612, 6.697, 23.649], [3.911, 1.442, 23.281], [9.472, 8.472, 17.975], [9.515, 1.748, 15.858], [6.494, 10.193, 22.181], [0.128, 8.447, 21.894], [3.965, 10.05, 19.55], [6.736, 3.106, 20.072], [4.064, 8.966, 16.964], [1.498, 10.039, 15.158], [9.16, 1.447, 23.285], [2.688, 8.407, 19.593], [0.129, 1.451, 21.894], [2.657, 4.942, 21.696], [1.242, 6.696, 22.178], [6.445, 8.313, 18.499], [4.315, 1.38, 17.925], [0.128, 4.946, 21.892], [6.327, 9.632, 16.299], [8.778, 0.008, 15.244], [9.37, 7.237, 12.642], [5.804, 3.497, 16.314], [3.681, 1.414, 15.36], [7.158, 10.078, 14.724], [5.231, 8.121, 15.829], [4.465, 4.96, 18.217], [5.149, 2.379, 14.982], [1.01, 0.161, 13.519], [0.216, 3.79, 18.056], [9.394, 5.398, 16.999], [9.193, 10.173, 19.872], [4.08, 6.995, 19.358], [8.153, 5.018, 19.77], [6.056, 6.643, 16.58], [4.902, 8.913, 14.118], [0.423, 3.798, 14.063], [6.296, 1.151, 14.301], [8.291, 3.17, 15.576], [9.152, 3.451, 19.413], [0.099, 1.657, 14.029], [5.664, 6.446, 18.498]]}, "structure_after_r2SCAN": {"cell_angstrom": [10.5, 10.5, 29.0], "elements": "O O O O O Si Si Si Si O Si Si O O O O O O O O Si Si O O Si Si O O O O Si O O Si Si O O Si O O Si Si Si Si O Si O O O O O O Si Si O O O Si O O O O O Si O O O O O Si O O Hf O Hf Hf Hf Hf O O O O O O O O O O O Hf O O O O O O O O O O O O O O Hf Hf Hf O O O O O Hf Hf Hf O O O O O Hf Hf Hf Hf Hf Hf O Hf O Hf Hf O O O O O Hf Hf O O Hf O O O O O O O O Ti Ti O Ti Ti In O O O Ti O O In O O O O Ti", "tags": "01101001111001001110010101100011110000111111101110000111000000000011100122111121112121122122212112121221121221212121121212212222112211112122211211111111111111111111111", "positions_angstrom": [[1.5, 6.109, 8.624], [2.416, 0.753, 12.59], [8.325, 9.315, 11.471], [9.453, 1.032, 5.298], [4.463, 3.36, 13.727], [4.208, 8.184, 6.303], [9.647, 2.476, 6.092], [8.501, 6.917, 14.164], [9.632, 8.312, 11.641], [4.151, 10.138, 10.995], [7.883, 4.898, 9.486], [3.072, 6.487, 8.491], [7.533, 4.379, 7.994], [7.164, 7.886, 14.374], [8.498, 3.562, 5.679], [2.8, 2.696, 7.617], [2.354, 1.407, 9.995], [2.654, 7.362, 13.01], [5.256, 7.192, 11.961], [9.347, 2.106, 7.656], [7.524, 4.675, 6.407], [2.503, 6.175, 14.215], [7.769, 8.031, 7.736], [1.954, 4.8, 13.611], [6.704, 9.218, 7.766], [10.471, 6.694, 8.983], [6.643, 5.868, 10.021], [3.265, 4.152, 5.532], [8.193, 6.123, 6.023], [9.105, 8.671, 5.496], [3.296, 1.012, 11.286], [6.7, 3.346, 12.542], [9.18, 0.55, 9.783], [8.218, 3.114, 11.987], [9.963, 10.041, 5.809], [0.976, 9.902, 5.29], [5.645, 8.907, 6.581], [2.952, 1.328, 8.481], [6.582, 0.599, 10.5], [4.417, 2.163, 11.456], [5.179, 6.097, 10.736], [4.276, 7.517, 13.193], [8.107, 0.349, 10.976], [5.11, 3.397, 12.246], [1.755, 6.571, 15.557], [2.338, 2.895, 6.06], [8.438, 1.49, 12.048], [3.901, 6.614, 9.884], [4.73, 4.702, 11.402], [3.351, 7.867, 7.656], [0.69, 3.065, 5.928], [9.98, 10.101, 7.431], [4.397, 5.188, 6.17], [5.276, 10.394, 9.853], [5.849, 9.065, 9.143], [7.884, 5.444, 14.41], [5.934, 4.643, 5.967], [2.359, 10.478, 5.905], [3.961, 5.355, 7.739], [3.424, 9.337, 5.483], [2.252, 0.192, 7.537], [2.692, 1.472, 5.31], [4.458, 0.77, 8.745], [8.807, 7.499, 6.629], [10.143, 7.243, 7.492], [4.354, 6.725, 5.556], [10.297, 7.758, 10.235], [9.348, 5.594, 9.369], [8.083, 3.616, 10.436], [9.003, 0.622, 8.213], [7.481, 0.161, 7.783], [0.248, 9.23, 12.367], [3.875, 4.466, 23.17], [5.025, 2.715, 23.595], [8.104, 7.893, 19.459], [2.906, -0.303, 16.349], [0.217, 6.582, 16.845], [0.119, 9.646, 18.368], [10.274, 2.725, 23.599], [1.469, 2.741, 19.666], [4.222, 6.365, 14.448], [0.54, 2.677, 15.991], [2.582, 2.723, 23.546], [9.428, 3.837, 12.73], [5.345, 4.467, 21.781], [6.807, 0.996, 18.015], [1.622, 6.255, 20.038], [5.344, 7.968, 21.779], [10.271, 9.724, 23.594], [5.612, 9.785, 18.226], [7.829, 9.722, 23.544], [7.871, 7.972, 21.587], [5.346, 0.97, 21.776], [9.554, 0.793, 17.688], [2.58, 9.72, 23.542], [1.498, 8.152, 17.815], [1.481, 4.954, 17.857], [2.624, 0.975, 21.586], [1.721, 0.463, 17.758], [2.622, 7.974, 21.582], [9.649, 7.171, 15.263], [5.022, 9.719, 23.591], [5.019, 6.217, 23.594], [3.953, 2.662, 19.656], [7.558, 4.447, 16.059], [1.21, 9.725, 22.068], [2.849, 0.989, 19.431], [7.873, 4.471, 21.589], [10.27, 6.221, 23.595], [6.967, 4.445, 18.112], [7.828, 6.225, 23.545], [6.655, 6.08, 19.969], [6.463, 2.719, 22.069], [8.156, 1.067, 19.456], [1.213, 2.725, 22.071], [1.397, 9.737, 19.972], [9.107, 6.022, 19.584], [7.874, 0.974, 21.588], [6.731, 9.787, 19.928], [7.832, 2.722, 23.546], [2.764, 4.597, 19.366], [3.872, 7.968, 23.167], [9.123, 7.972, 23.172], [5.478, 2.699, 18.302], [6.459, 6.218, 22.07], [9.126, 4.471, 23.173], [2.578, 6.224, 23.538], [3.878, 0.968, 23.17], [9.46, 8.005, 17.902], [9.539, 1.29, 15.685], [6.461, 9.72, 22.069], [0.094, 7.974, 21.782], [3.937, 9.598, 19.448], [6.712, 2.662, 19.975], [4.17, 8.601, 16.822], [1.402, 9.809, 15.127], [9.126, 0.974, 23.174], [2.658, 7.949, 19.486], [0.096, 0.977, 21.783], [2.624, 4.469, 21.584], [1.208, 6.223, 22.066], [6.466, 7.867, 18.257], [4.283, 0.929, 17.809], [0.094, 4.473, 21.78], [6.327, 9.504, 16.187], [8.677, -0.306, 14.82], [9.093, 7.151, 12.646], [5.801, 3.049, 16.236], [3.596, 1.123, 15.263], [6.992, 9.823, 14.525], [5.438, 7.776, 15.697], [4.44, 4.5, 18.127], [5.053, 2.085, 14.855], [1.049, -0.07, 13.446], [0.182, 3.345, 17.925], [9.389, 4.945, 16.886], [9.186, 9.739, 19.762], [4.058, 6.57, 19.201], [8.121, 4.57, 19.665], [6.007, 6.168, 16.44], [4.824, 8.756, 14.09], [0.458, 3.52, 14.015], [6.158, 0.88, 14.061], [8.299, 2.702, 15.5], [9.119, 2.986, 19.28], [0.08, 1.394, 13.85], [5.627, 5.996, 18.35]]}, "run_times": ["melt and quench of 2 cells with the learned potential PET-MAD, 64 runs (167 atoms): 2,274 to 6,223 s each on 4 vCPUs (AMD EPYC, Intel Xeon).", "r²SCAN relaxation, 128 runs (167 atoms): 106 to 886 s each on 16 vCPUs (AMD EPYC, Intel Xeon).", "HSE06 single point, 4 runs (167 atoms): 436 to 831 s each on 16 vCPUs (AMD EPYC, Intel Xeon)."]}